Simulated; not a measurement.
{"formula": "C14H16BrNO4", "space_group": "P2_1", "property": "relaxed structure and formation energy", "method": {"name": "r²SCAN+rVV10", "program": "dft", "known_error": "On molecular and organic crystals with hydrogen in our tests, none with a Hubbard U, it put 14 formation energies 0.1 eV per atom below their measured enthalpies, and made volumes 5% too small, on average. Its competing phases and elements may have used any of our builds. Put on one zero, their energies agreed within 0.13 meV per atom in nine of ten, but about one magnetic run in fifty ended in another state."}, "notes": ["The hull is built from a list of measured and predicted phases of these elements, in the same method. Most of those were relaxed by a learned potential and then loosely by DFT, which in a few left the potential's cell as it was.", "The formation energy leaves out zero-point energy, which matters with so much hydrogen, and in our tests those of compounds rich in N–H bonds lay 0.06 to 0.19 eV per atom below their measured enthalpies.", "The cohesive energy is relative to free atoms, and not to free molecules.", "An organic compound can lie far above the hull and still keep, since its bonds change only over high barriers.", "The groups are judged by their atoms' distances, and leave out bonds to metals.", "A label such as C1 counts that element's sites, in the structure's order.", "The formation energy is relative to graphite, H₂ molecules, O₂ molecules, N₂ molecules and solid Br₂.", "Our list of phases has no other structure of this formula, so none was compared.", "In a crystal of molecules, the gap in r²SCAN+rVV10 was typically 35 to 45% narrower than by G₀W₀ in our tests."], "caution": "Some of these results are doubtful; see the notes after them.", "values": {"formation_energy_eV_per_atom": -0.27, "energy_above_hull_meV_per_atom": 221, "cohesive_energy_eV_per_atom": 4.8, "band_gap_eV": 2.74, "gap_is_direct": true, "least_direct_gap_eV": 2.74, "density_g_per_cm3": 1.65, "volume_Å3_per_atom": 9.57, "magnetic_order": "none", "covalent_groups_of_non_metals_per_formula_unit": {"C14H16BrNO4": 1}, "dimensions_of_bonding": 0, "is_polar": true, "nearest_neighbours_Å": {"H–N": 1.03, "C–H": 1.08, "C–O": 1.23, "C–C": 1.38, "C–Br": 1.9}, "neighbours": {"C1, C2, C6 and C9": "1 H at 1.08 to 1.09 Å and 2 C at 1.38 to 1.40 Å (C–C–C 119 to 120°)", "C3": "2 C at 1.39 Å (121° apart) and 1 Br at 1.90 Å", "C4": "2 C at 1.39 and 1.40 Å and 1 N at 1.40 Å", "C5 and C13": "2 H at 1.09 Å (107 to 109° apart), 1 O at 1.44 Å and 1 C at 1.51 Å (O–C–C 107°)", "C7 and C14": "2 O at 1.23 to 1.34 Å and 1 C at 1.46 to 1.47 Å", "C8": "1 H at 1.09 Å, 1 N at 1.33 Å and 1 C at 1.39 Å (N–C–C 124°)", "C10 and C12": "3 H at 1.09 Å and 1 C at 1.51 Å", "C11": "3 C (1 at 1.39, 1 at 1.46 and 1 at 1.47 Å)", "H1, H2, H3, H4, H5, H6, H7, H8, H9, H10, H11, H12, H14, H15 and H16": "1 C at 1.08 to 1.09 Å", "H13": "1 N at 1.03 Å, facing 1 O at 1.73 Å (N–H···O 137°)", "O1 and O4": "1 C at 1.23 to 1.24 Å", "O2 and O3": "2 C at 1.33 to 1.44 Å (116 to 120° apart)", "N": "1 H at 1.03 Å and 2 C at 1.33 and 1.40 Å (C–N–C 129°)", "Br": "1 C at 1.90 Å"}, "lowest_mixture_of_other_formulas": [{"formula": "C", "share_of_atoms": 0.361}, {"formula": "H2O", "space_group": "R-3", "share_of_atoms": 0.333, "formation_energy_eV_per_atom": -1.067, "structure_is_from": "the Materials Project"}, {"formula": "NH4Br", "space_group": "P-43m", "share_of_atoms": 0.167, "formation_energy_eV_per_atom": -0.6, "structure_is_from": "the Materials Project"}, {"formula": "CH4", "space_group": "I-43m", "share_of_atoms": 0.139, "formation_energy_eV_per_atom": -0.258, "structure_is_from": "the Materials Project"}], "energy_above_that_mixture_meV_per_atom": 221}, "structure": {"cell": {"a": 8.734, "b": 6.145, "c": 13.705, "beta": 110.5}, "sites": [["C", "2a", 0.0666, 0.083, 0.2891], ["C", "2a", 0.1185, 0.9025, 0.2483], ["C", "2a", 0.1368, 0.1303, 0.3943], ["C", "2a", 0.2417, 0.7714, 0.3142], ["C", "2a", 0.1944, 0.9043, 0.9466], ["C", "2a", 0.2588, 1, 0.4608], ["C", "2a", 0.2261, 0.2164, 0.0574], ["C", "2a", 0.2483, 0.4951, 0.186], ["C", "2a", 0.3115, 0.8208, 0.4202], ["C", "2a", 0.3047, 0.2298, 0.755], ["C", "2a", 0.3082, 0.2997, 0.1633], ["C", "2a", 0.3316, 0.7681, 0.9362], ["C", "2a", 0.3587, 0.4177, 0.7044], ["C", "2a", 0.4403, 0.1907, 0.2452], ["H", "2a", 0.0284, 0.6867, 0.7614], ["H", "2a", 0.0613, 0.8671, 0.1661], ["H", "2a", 0.0903, 0.8038, 0.9447], ["H", "2a", 0.1527, 0.5772, 0.124], ["H", "2a", 0.1531, 1.0302, 0.887], ["H", "2a", 0.1953, 0.1552, 0.6996], ["H", "2a", 0.3097, 0.0324, 0.5436], ["H", "2a", 0.2639, 0.542, 0.6757], ["H", "2a", 0.2756, 0.2861, 0.8221], ["H", "2a", 0.2916, 0.6824, 0.8618], ["H", "2a", 0.3703, 0.6462, 0.9979], ["H", "2a", 0.4042, 0.7157, 0.4723], ["H", "2a", 0.3876, 0.4938, 0.3342], ["H", "2a", 0.3942, 0.3686, 0.6387], ["H", "2a", 0.4004, 0.1064, 0.7813], ["H", "2a", 0.4363, 0.8694, 0.9404], ["O", "2a", 0.1364, 0.327, -0.0143], ["O", "2a", 0.255, 1.0053, 0.048], ["O", "2a", 0.4989, 0.513, 0.7835], ["O", "2a", 0.5012, 0.7608, 0.6648], ["N", "2a", 0.2992, 0.5848, 0.2802], ["Br", "2a", 0.0597, 0.3739, 0.4488]], "relaxed_in": "r²SCAN+rVV10", "before_relaxation": {"source": "a measured one from the Crystallography Open Database", "space_group": "P2_1", "cell": {"a": 9.244, "b": 6.5, "c": 13.448, "beta": 110.1}, "sites": [["C", "2a", 0.0513, 0, 0.2657], ["C", "2a", 0.1101, 0.8198, 0.234], ["C", "2a", 0.1108, 0.0648, 0.368], ["C", "2a", 0.226, 0.7186, 0.307], ["C", "2a", 0.2264, 0.8948, 0.9503], ["C", "2a", 0.2299, 0.9664, 0.4406], ["C", "2a", 0.2338, 0.1641, 0.0708], ["C", "2a", 0.249, 0.435, 0.1939], ["C", "2a", 0.2889, 0.7872, 0.4119], ["C", "2a", 0.3121, 0.237, 0.7315], ["C", "2a", 0.3131, 0.2507, 0.1731], ["C", "2a", 0.3403, 0.7363, 0.9422], ["C", "2a", 0.3642, 0.4122, 0.6829], ["C", "2a", 0.4456, 0.1697, 0.2585], ["H", "2a", 0.0276, 0.5738, 0.7832], ["H", "2a", 0.0699, 0.7726, 0.1646], ["H", "2a", 0.1306, 0.8299, 0.9476], ["H", "2a", 0.1652, 0.4872, 0.1392], ["H", "2a", 0.2048, 0.9933, 0.8929], ["H", "2a", 0.2224, 0.1764, 0.6805], ["H", "2a", 0.272, 0.0179, 0.5091], ["H", "2a", 0.2832, 0.5143, 0.6581], ["H", "2a", 0.2872, 0.2843, 0.7913], ["H", "2a", 0.2995, 0.6662, 0.8756], ["H", "2a", 0.3589, 0.6389, 0.9989], ["H", "2a", 0.3682, 0.715, 0.4613], ["H", "2a", 0.3758, 0.4957, 0.3303], ["H", "2a", 0.3922, 0.3663, 0.6233], ["H", "2a", 0.3927, 0.1362, 0.7543], ["H", "2a", 0.4352, 0.8028, 0.947], ["O", "2a", 0.12, 0.2242, 0.0099], ["O", "2a", 0.2986, 0.9952, 0.0513], ["O", "2a", 0.4944, 0.4963, 0.7634], ["O", "2a", 0.4955, 0.753, 0.6562], ["N", "2a", 0.2943, 0.5401, 0.2817], ["Br", "2a", 0.031, 0.3049, 0.4107]]}}, "measured": ["Measured at 293 K: a = 9.244 Å, b = 6.500 Å, c = 13.448 Å and β = 110.10° (Feng et al., Acta Crystallographica E, 2010; COD 2228219). The relaxed volume is 9.2% smaller. In the measured cell, the relaxed fractional coordinates put the farthest atom 0.60 Å from its measured place. One C atom's 2 nearest O in the measured crystal lie at a mean of 1.24 Å, and in the relaxed one the same atoms lie at a mean of 1.28 Å. One C atom's nearest C in the measured crystal lies at 1.43 Å, and in the relaxed one those two lie 1.47 Å apart. Either the calculation or the measurement may be at fault, since published coordinates are often much less sure than the cell."], "notes_on_the_results": {"notes": ["DFT reaches this structure both by itself and after a learned potential has taken the relaxation's first steps. No distortion of lower symmetry was looked for, except any that an order of spins or orbitals brings, so the crystal may be unstable against one.", "The crystal's relaxation moved far from the starting structure.", "Its volume ends 9% smaller than in the measured structure from which it began. The calculation leaves out thermal and zero-point expansion.", "The strongest bonds, judged by their lengths, form separate C₁₄H₁₆O₄NBr groups, and the shortest contact between those is H–O at 2.20 Å. Between atoms other than H it is C–O at 3.20 Å.", "No moments survive from a start with parallel spins.", "The band gap is direct, at the zone-boundary point k = (0.5, 0, −0.5). Here k is in the reciprocal axes of the conventional cell."]}, "run_times": {"relaxation_and_ground_state": ["The learned potential PET-MAD, first guess at the structure, which DFT may not use (72 atoms): 66 s on 4 vCPUs (AMD EPYC).", "r²SCAN+rVV10 single point, 2 runs (72 atoms, 12 k-points, spin-polarised): 16 to 28 s each on 16 vCPUs.", "r²SCAN+rVV10 relaxation, 4 runs (72 atoms): from 14 s (18 k-points, 2 steps) to 2.0 min (12 k-points, 21 steps) on 16 vCPUs (Intel Xeon), summing to 4.0 min.", "r²SCAN+rVV10 single point with band energies, 2 runs (72 atoms, 18 k-points): 39 s (bands at 26 k-points) and 81 s (bands at 67 k-points) on 16 vCPUs (Intel Xeon).", "Together these used 1.9 vCPU-hours."]}}